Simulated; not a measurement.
{"material": "amorphous Ta₈₀Al₁₂Nb₈ oxide", "nominal_atomic_percent": {"Al": 3.55, "Nb": 2.37, "O": 70.41, "Ta": 23.67}, "how_its_cells_were_made": "The learned potential PET-MAD-S 1.6 cooled 6 melts of about 101 atoms (starting temperature 3900 to 4500 K) at 86 to 98 K/ps, with its pressure corrected to DFT's, to 45% of their starting temperature, and then to 300 K in a few ps. VASP, in r²SCAN+rVV10 without spin, then relaxed each glass's atoms and volume at 0 K. Springs kept the hot anions from pairing. So fast a quench leaves more disorder than a real glass has, and the composition may really crystallise or unmix.", "cell": "Number 2 of 6. One cell's values scatter about the glass's.", "atoms_in_the_cell": {"Al": 3, "Nb": 3, "O": 72, "Ta": 24}, "structure": {"method": "A learned potential's quench, last relaxed in r²SCAN+rVV10 by our DFT code.", "cubic_cell_side_angstrom": 11.123, "positions_angstrom": {"Al": [[3.38, 7.52, 9.23], [3.58, 11.08, 3.64], [7.06, 8.72, 6.38]], "Nb": [[5.63, 5.51, 3.33], [1.6, 4.15, 7.26], [3.16, 2.05, 10.3]], "O": [[0.12, 1.03, 9.38], [3.77, 10.75, 5.37], [4.68, 6.66, 8.43], [6.41, 9.75, 7.82], [5.58, 5.85, 1.31], [8.16, 3.07, 6.66], [2.47, 3.79, 0.36], [9.64, 1.65, 0.43], [6.36, 5.33, 10.34], [3.25, 1.64, 3.35], [6.12, 1.24, 8.25], [10.17, 6.07, 2.77], [4.32, 0.43, 10.32], [4.25, 2.33, 0.88], [2.22, 10.11, 3.18], [4.6, 4.11, 2.38], [2.34, 8.45, 8.14], [9.29, 8.26, 8.79], [6.82, 4.22, 4.19], [4.29, 8.75, 10.11], [0.59, 5.35, 1.1], [8.6, 1.87, 4.11], [10.91, 10.0, 7.62], [4.74, 3.37, 9.8], [7.04, 3.27, 0.73], [8.87, 8.05, 0.53], [8.82, 5.53, 5.35], [5.93, 9.64, 5.34], [2.51, 6.3, 10.12], [0.91, 2.59, 2.16], [0.53, 5.36, 8.35], [4.25, 5.37, 4.6], [7.28, 0.6, 6.11], [4.13, 10.36, 7.79], [7.79, 10.3, 3.48], [0.01, 10.79, 2.02], [7.06, 7.65, 9.91], [7.57, 6.25, 2.68], [3.37, 7.87, 5.74], [8.58, 11.01, 8.86], [10.16, 10.11, 10.75], [1.91, 3.52, 9.2], [6.07, 4.35, 7.7], [10.17, 8.17, 4.22], [8.73, 5.57, 0.37], [1.7, 7.48, 3.54], [4.97, 1.88, 6.13], [5.16, 7.4, 3.47], [1.14, 9.12, 5.43], [0.22, 8.29, 1.66], [10.97, 6.71, 10.26], [8.56, 5.53, 8.59], [6.86, 10.19, 10.59], [6.58, 8.39, 1.51], [10.45, 7.17, 6.74], [3.41, 1.77, 8.43], [10.57, 4.0, 10.34], [9.6, 3.66, 1.85], [10.49, 10.58, 4.6], [7.06, 7.15, 7.09], [3.45, 4.07, 7.07], [2.02, 4.55, 3.28], [0.72, 2.63, 6.83], [9.64, 1.03, 6.74], [1.52, 5.52, 5.88], [7.41, 7.93, 4.61], [1.8, 1.07, 0.12], [1.81, 0.11, 6.92], [8.64, 9.57, 6.11], [8.34, 2.63, 9.41], [4.97, 10.34, 2.89], [10.38, 3.78, 4.44]], "Ta": [[8.68, 0.11, 4.79], [8.54, 9.46, 10.04], [1.25, 4.96, 10.39], [0.03, 4.17, 2.78], [10.37, 6.88, 0.98], [2.68, 9.52, 6.65], [6.19, 9.03, 3.23], [11.07, 0.5, 0.35], [6.43, 6.07, 8.45], [5.42, 11.12, 6.48], [4.82, 2.9, 7.72], [0.59, 9.33, 3.28], [8.46, 3.59, 4.95], [10.04, 6.54, 8.51], [10.47, 8.96, 6.17], [8.81, 6.79, 4.05], [2.82, 3.06, 2.26], [5.41, 3.97, 0.44], [9.0, 3.45, 0.02], [8.06, 1.47, 7.98], [0.23, 0.81, 7.59], [5.27, 10.17, 9.52], [7.17, 6.78, 0.49], [2.67, 6.48, 4.72]]}}, "density": {"method": "The volume that VASP's r²SCAN+rVV10 gave after the learned potential's quench.", "known_error": "It was 4% from the measured density (root mean square) in 45 oxide glasses and dense films.", "g_per_cm3": 7.06}, "thermal_conductivity": {"method": "Calculated by the harmonic theory of Allen and Feldman, in r²SCAN+rVV10 without spin, by our plane-wave PAW DFT code. That relaxed the cell's atoms again at its volume, to 0.003 eV/Å, and found its force constants by perturbation theory, at 500 eV and Γ. They were interpolated to 4×4×4 wavevectors, with the long-ranged forces of the Born charges. A mode's diffusivity sums its couplings to the others by the heat flux, and we gave that sum's delta function a Gaussian's standard deviation of 1.2 meV, which is four spacings of the lower half of the modes. The modes have Bose–Einstein statistics, and the structure is frozen at every temperature. Anharmonicity, the long free paths of sound waves, any electrons' heat and a film's interfaces are left out.", "known_error": "It usually reads low, and it failed its check on films. For about 55 bulk oxide glasses at room temperature, it gave a median 0.8 of the measured value, and 0.65 to 1.1 for eight in ten. About a quarter of those were measured as diffusivities, which we multiplied by our own heat capacities. For 19 oxide and nitride films the median was 0.8 too, but that range was 0.5 to 1.6, and it predicted the changes between one laboratory's films no better than assuming none. In–Zn and In–Ga–Zn oxides read 0.45 to 0.75, and no oxide of Hf or Zr could be checked. Other temperatures are nearly unchecked, and the cold values can be much lower still, as Si₃N₄'s was at 100 K.", "at_300_k_w_per_m_k": 0.677, "along_x_y_and_z_at_300_k_w_per_m_k": [0.692, 0.765, 0.575], "by_temperature_w_per_m_k": {"100 K": 0.333, "150 K": 0.458, "200 K": 0.552, "250 K": 0.623, "300 K": 0.677, "400 K": 0.749, "500 K": 0.792, "600 K": 0.818}}, "dielectric_response": {"method": "Perturbation theory in r²SCAN+rVV10 by our DFT code, on a shifted 2×2×2 mesh, with the ions' part from the harmonic modes at Γ. One soft mode can dominate that part in a cell.", "known_error": "These weren't themselves checked against measurements. In 356 oxide cells both constants were a median 2% above those of a method in VASP, whose static constant erred by about 25% against measured oxides. That one was 1.6 to 1.8 times too high for five of nine films with much La or Zr, and only 0.4 to 0.6 of the four highest measured constants, those of Nb₂O₅, SrTa₂O₆, LaLuO₃ and a bismuth borate.", "electronic_dielectric_constant": 4.28, "static_dielectric_constant": 18.7, "mean_born_charges_e": {"Al": 3.5, "Nb": 6.15, "O": -2.43, "Ta": 6.07}}, "run_times": ["r²SCAN+rVV10 relaxation, perturbation theory with a field and Allen–Feldman sums in our DFT code (102 atoms): 613 s on 16 vCPUs (AMD EPYC)."]}